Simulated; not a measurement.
{"formula": "CaMg(CO3)2", "space_group": "R-3", "property": "surface energy and band edges", "of": {"face": "(0 0 0 1)", "termination": "half a plane of Mg, with CO3 at 1.22 Å beneath it as cut"}, "method": {"name": "r²SCAN on a slab, with HSE06 for the band edges that are marked so", "program": "dft", "known_error": "In our tests on ten faces, ionisation energies were on average 0.4 eV off in HSE06 and 0.8 in r²SCAN, and up to 1.1 and 1.7 too low (MgO), and seven faces' affinities 0.3 and 0.4 eV off on average, and up to 0.9 and 1.2; the surface energy is untested."}, "notes": ["The band edges are the crystal's own, and leave out the face's states in the gap.", "The cut leaves half of one plane on each side, and a face that ends in a whole plane can have very different values.", "The cut breaks 15.0 Mg–O (2.08 Å) bonds per nm², for the two new faces together.", "The slab is bare and stoichiometric. A learned potential (PET-OMat) chose its cut and starting positions, from which r²SCAN relaxed it, with its middle held. A reconstruction may have been missed.", "The remaining notes are on the crystal's structure and ground state.", "The gap in r²SCAN is typically 20 to 30% too narrow, by our tests."], "caution": "Some of these results are doubtful; see the notes after them.", "values": {"surface_energy_J_per_m2": 1.0, "ionisation_energy_eV": 6.89, "electron_affinity_eV": 1.02, "ionisation_energy_hse06_eV": 7.84, "electron_affinity_hse06_eV": 0.63, "gap_at_face_eV": 5.09, "filled_surface_states_above_valence_top_eV": 0.49, "empty_surface_states_below_conduction_bottom_eV": 0.29, "tensile_surface_stress_averaged_over_directions_N_per_m": 0.2, "outer_atoms_move_out_from_slab_middle_A": {"Mg": -0.26}}, "structure": {"cell": {"a": 4.81, "c": 15.937}, "sites": [["Ca", "3a", 0, 0, 0], ["Mg", "3b", 0, 0, 0.5], ["C", "6c", 0, 0, 0.2427], ["O", "18f", 0.0342, 0.2826, 0.2437]], "relaxed_in": "r²SCAN", "starting_structure": "a measured one from the Crystallography Open Database", "slab": {"atoms": 80, "thickness_A": 21.2, "surface_cell": {"a": 4.81, "b": 8.33, "gamma": 90.0}}}, "ground_state": {"method": "r²SCAN", "program": "dft", "energy_above_hull_meV_per_atom": 0, "magnetic_order": "none"}, "notes_on_the_results": {"notes": ["Relaxing moves O atoms by up to 1.8 Å, so the values are of a face that has rearranged, and may no longer end as it was cut.", "The lowest of the face's empty states lies only 1.31 eV under the vacuum level, and so may reach well outside the face.", "Another cut of this face gives 0.9 J/m²."]}, "run_times": {"this_property": ["The learned potential PET-OMat, first guess at the structure, which DFT may not use (10 atoms): 10 s on 4 vCPUs (AMD EPYC).", "The learned potential PET-OMat, screening and relaxations of candidate slabs, 3 runs (at most 128 atoms): from 2.4 min (1 face) to 13 min (13 faces) on 16 vCPUs (AMD EPYC), summing to 18 min.", "r²SCAN relaxation in a fixed cell, 8 runs (cell with vacuum): from 14 s (30 atoms, 12 k-points, 7 steps) to 43 s (80 atoms, 8 k-points, 6 steps) on 16 vCPUs (AMD EPYC), summing to 3.9 min.", "r²SCAN single point, 11 runs: from 8 s (20 atoms, 75 k-points) to 32 s (80 atoms, 15 k-points, cell with vacuum) on 16 vCPUs, summing to 3.5 min.", "r²SCAN single point, 4 runs: from 9 s (10 atoms, 135 k-points) to 26 s (40 atoms, 6 k-points, cell with vacuum) on 4 vCPUs (AMD EPYC), summing to 62 s.", "r²SCAN single point with band energies, 4 runs (cell with vacuum): from 37 s (50 atoms, 20 k-points, bands at 38 k-points) to 84 s (80 atoms, 15 k-points, bands at 29 k-points) on 16 vCPUs (AMD EPYC), summing to 4.2 min.", "r²SCAN single point with band energies, 2 runs (10 atoms, bands at 1 k-point): 5 s (81 k-points) and 6 s (4×4×4 k-mesh) on 4 vCPUs (AMD EPYC).", "HSE06 single point with band energies (10 atoms, 4×4×4 k-mesh, bands at 3 k-points): 11 s on 16 vCPUs (AMD EPYC).", "HSE06 single point, 4 runs (cell with vacuum): from 3.9 min (40 atoms, 6 k-points) to 12 min (60 atoms, 6 k-points) on 16 vCPUs (AMD EPYC), summing to 32 min.", "Together these used 17 vCPU-hours.", "These runs were for 4 cuts of its faces together."]}}